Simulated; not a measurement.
{"formula": "SrP3N6H", "space_group": "P2_1/c", "property": "spin–orbit splittings at the band edges", "method": {"name": "r²SCAN with spin–orbit coupling", "program": "dft", "known_error": "In our tests on 11 semiconductors with no atom heavier than tellurium, r²SCAN's split-off energies were typically 5% under the measured ones (in Carrier and Wei, arXiv:cond-mat/0403409), while its gaps are usually too narrow, and its spin splittings have had only one test against measurement (Sakano et al., arXiv:1205.3005)."}, "notes": ["The bands, and so the gap, were made self-consistent with spin–orbit coupling, with no atom moved.", "The crystal has an inversion, which with time reversal keeps every level twofold, so no band's spins are split.", "Coordinates of k are in the reciprocal axes of the conventional cell.", "The remaining notes are on the crystal's structure and ground state.", "The gap in r²SCAN is typically 20 to 30% too narrow, by our tests."], "values": {"r²SCAN_gap_without_the_coupling_eV": 4.98, "r²SCAN_gap_with_the_coupling_eV": 4.98, "valence_top_at": "zone-boundary point k = (0.5, 0, 0)", "conduction_bottom_at": "near k = (0, 0, 0.17)", "valence_spin_splitting_meV": 0, "valence_spin_splitting_coefficient_α_eV_Å": 0, "conduction_spin_splitting_meV": 0, "conduction_spin_splitting_coefficient_α_eV_Å": 0}, "structure": {"cell": {"a": 5.035, "b": 8.188, "c": 12.733, "beta": 101.86}, "sites": [["Sr", "4e", 0.145, 0.0939, 0.3625], ["P", "4e", 0.2704, 0.7225, 0.47], ["P", "4e", 0.2952, 0.2263, 0.6383], ["P", "4e", 0.455, 0.051, 0.8418], ["N", "4e", 0.0287, 0.2026, 0.5416], ["N", "4e", 0.2409, 0.1119, 0.7362], ["N", "4e", 0.2447, 0.5375, 0.4123], ["N", "4e", 0.3288, 0.084, 0.1778], ["N", "4e", 0.406, 0.712, 0.5966], ["N", "4e", 0.4467, 0.6618, 0.9074], ["H", "4e", 0.0449, 0.505, 0.3877]], "relaxed_in": "r²SCAN", "starting_structure": "a calculated one from the Open Quantum Materials Database"}, "ground_state": {"method": "r²SCAN", "program": "dft", "energy_above_hull_meV_per_atom": 0, "magnetic_order": "none"}, "notes_on_the_results": {"notes": ["Without the coupling, neither edge is a threefold level that lies clear of the other bands, so no split-off energy is given."]}, "run_times": {"this_property": ["r²SCAN+SOC single point with band energies (44 atoms, 24 k-points, with a search for the band edges over many further k-points): 66 s on 16 vCPUs (Intel Xeon)."]}}